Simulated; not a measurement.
{"property": "core-level binding energies and their shifts (XPS)", "surface": "bare amorphous InGaZnO₄", "species": "Ta(NMe2)5 (pentakis(dimethylamido)tantalum), after a reaction on the surface. It is split into C8H24N4Ta (bonded to the surface's Ga and O) and C2H6N (bonded to the surface's Ga). Within the adsorbate 1 Ta–N bond opened. Within the slab 2 Ga–O bonds opened and 1 Zn–O bond formed.", "structure_from": "r²SCAN+rVV10 in our DFT code relaxed it, after a search with a learned potential. That search was for the whole adsorbate and met this product on the way, so other products may lie lower, and the barrier to it wasn't calculated. In that functional it lies at -3.74 eV from the clean slab and the free adsorbate.", "slab": "The slab was cut from a glass that the learned potential PET-MAD-S 1.6 quenched from the melt, and that r²SCAN+rVV10 relaxed to zero stress. Its lower part is held, and carries three split water molecules. That potential placed the water, and annealed the slab, and r²SCAN+rVV10 then chose among several forms. Here its cell has 51 O, 12 Zn, 12 In, 12 Ga, 36 H, Ta, 10 C and 5 N in all, on 1.16 nm², which makes 0.86 of the added species per nm². This is one patch of 1.2 nm² of one glass, whose sites differ from each other and from other patches'.", "definition": "A binding energy is the energy that takes one electron out of that atom's core shell, with the other electrons relaxed and the nuclei held, as in the main line of an X-ray photoelectron spectrum (XPS). It counts from the clean face's vacuum level, with the substrate's own lines held where they are on the clean face, as spectra are aligned in practice. A measured spectrum counts from the sample's Fermi level, and so lies several eV lower, so it's the distances between the lines here, the substrate's included, that compare with one. A shift is this line less the other, so that a positive one is a higher binding energy. Its initial-state part is the change in the depth of the shell's Kohn–Sham level without a hole, and its final-state part is the rest, which is negative where the hole is better screened. Satellites, multiplets and vibrations are left out.", "method": "Plane-wave PAW DFT in VASP 6.6.1, in r²SCAN, HSE06 and PBEsol, all on that one structure, with a cutoff of 450 eV, real-space projectors, Gaussian smearing of 0.05 eV, the Γ point, and the Coulomb kernel cut off across the vacuum. The PAW files are O, Zn, In_d, Ga_d, H, Ta_pv, C and N_GW. Each energy is the difference of two self-consistent total energies, with and without the hole (ΔSCF). The hole is spherical and has no spin, and the rest of the core is frozen. The runs have no spin. The electron leaves the slab. Our own classical correction turns the thin slab, with a hole in every cell, into a thick solid with one hole. It treats the hole as a charge in a layered dielectric (after Komsa and Pasquarello, Phys. Rev. Lett. 110, 095505, 2013), whose permittivity is the slab's own answer to a field in r²SCAN. With a hole the bands' fillings are held, with few or no empty bands, so VASP's warnings of too few bands and of their order are expected. The energy is minimised until a step gains under 3 meV, or for at most 16 steps (twice, if those still gain over 30), in PBEsol from the ground state's orbitals, and then in each other functional from the last one's. That aims at the state which grows out of the ground state, though where the hole pulls an empty level down, electrons can drift into it. Charges are Bader's, from critic2, and count the hole's own. They're only a rough guide to a shift, since a hole makes its atom's basin swell, and the border between two atoms of one element moves easily. So a species' gain of Bader electrons overstates what the hole draws from the slab, most of all where its atom is bonded to the surface. A bond here is a distance within about 0.4 Å of the sum of two covalent radii.", "scale": "The calculation gives only differences, so each functional is made to match one measured line of each element, which no shift depends on: Ta 4f7/2 at 21.6 eV from the Fermi level in tantalum (as given by the X-Ray Data Booklet), with HSE06 made to match r²SCAN on TaCl5 gas instead; N 1s at 405.52 eV in NH3 gas (as given by Jana and Herbert, 2023); C 1s at 290.84 eV in CH4 gas (as given by Wang and Chong, 2025); O 1s at 539.9 eV in H2O gas (as given by Ozaki et al., 2016); Ga 2p3/2 at 1116.4 eV from the Fermi level in gallium (as given by the X-Ray Data Booklet), with HSE06 made to match r²SCAN on GaMe3 gas instead; Zn 2p3/2 at 1021.8 eV from the Fermi level in zinc (as given by the X-Ray Data Booklet), with HSE06 made to match r²SCAN on ZnMe2 gas instead; In 3d5/2 at 443.9 eV from the Fermi level in indium (as given by the X-Ray Data Booklet), with HSE06 made to match r²SCAN on InMe3 gas instead. ", "known_errors": "Our lab check was on OH, water and small molecules on oxides, half of them on TiO₂. r²SCAN missed 14 measured shifts between two lines of one element in one sample by 0.30 eV on average, or 11% of their mean size (HSE06 by 0.31 eV and PBEsol by 0.29 eV), and by 1.1 at most, and had the right sign in 14 of the 14 of 0.2 eV or more. It missed 4 distances between lines of unlike elements by 0.34 eV on average, or 0.16% (HSE06 by 0.26 eV and PBEsol by 0.53 eV), and by 0.5 at most. That met our own marks. It had no case like this one, with such a species on this sort of substrate, so these values' errors may be larger. A transition metal's own line in a compound is less sure: r²SCAN missed 6 measured shifts of Ti, Cr, Fe and Co between gases by 0.45 eV on average, or 18% (HSE06 by 0.30 eV). The scale of Ta, Ga, Zn and In is set in a metallic crystal, and carries over to other materials less well. On such scales r²SCAN's binding energies of gases were off from measurements by -0.1 to +0.1 eV for Sn, -1.2 to -0.3 eV for Ti, -1.1 to -0.3 eV for Cr, +0.3 to +0.4 eV for Fe and +0.2 to +0.9 eV for Co (at most 0.3%), and no other element was tested. A distance between such a line and another element's has that error too, and shifts between like compounds should be surer. On the molecules by which we chose the PAW files, r²SCAN's shifts differed on average from those of all-electron PySCF, whose whole core relaxes, by 0.19 eV for Ta (6%; 3 molecules; 0.07 eV in the final-state part alone), 0.04 eV for N (1%; 8 molecules; 0.02 eV in the final-state part alone), 0.05 eV for C (1%; 10 molecules; 0.03 eV in the final-state part alone), 0.03 eV for O (2%; 8 molecules; 0.05 eV in the final-state part alone), 0.04 eV for Ga (2%; 4 molecules; 0.29 eV in the final-state part alone), 0.14 eV for Zn (6%; 3 molecules; 0.29 eV in the final-state part alone) and 0.04 eV for In (2%; 3 molecules; 0.08 eV in the final-state part alone). In tests on a few insulators and semiconductors, a line moved by 0.03 eV on average and 0.16 at most with the holes twice as far apart, at the same coverage (21 holes, in PBEsol); by 0.03 eV on average and 0.10 at most with a thicker slab (9 holes, in PBEsol); by 0.01 eV on average and 0.08 at most with a finer k-mesh (15 holes, in PBEsol); by 0.03 eV on average and 0.13 at most with a cutoff of 600 eV and exact projectors (9 holes, in r²SCAN). Between our thin slabs of one compound, the distance of the substrate's own lines from each other varies by up to about 0.4 eV (0.7 in SrTiO₃). No shift of a surface species from a free molecule was checked against measurements, and such a one also has the error of the face's vacuum level. The lines are for this coverage, and include the field of the species in the other cells. In three PBEsol tests outside metals, a quarter of the coverage moved a line by 0.14 to 0.37 eV, or 14 to 27% of the species' change to the vacuum level. A line also depends on its structure: bonds 0.02 Å shorter moved one molecule's Hf 4f by 0.22 eV.", "substrate": {"about": "Its own lines are of a hole on one atom near the clean slab's middle, which is only 5 Å under its outermost atoms, moved by their initial-state shifts to the mean of that element's atoms there.", "binding_energy_eV": {"In 3d5/2": {"r²SCAN": 450.38, "HSE06": 450.5, "PBEsol": 450.19}, "Ga 2p3/2": {"r²SCAN": 1123.01, "HSE06": 1123.15, "PBEsol": 1122.76}, "Zn 2p3/2": {"r²SCAN": 1027.16, "HSE06": 1027.3, "PBEsol": 1027.0}, "O 1s": {"r²SCAN": 536.04, "HSE06": 536.05, "PBEsol": 536.09}}, "standard_deviation_of_those_atoms'_levels_in_r²SCAN_eV": {"In": 0.25, "Ga": 0.2, "Zn": 0.23, "O": 0.27}, "electronic_permittivity_in_the_slab's_middle_in_r²SCAN": 4.1, "change_of_the_vacuum_level_from_the_clean_face's_in_r²SCAN_eV": -1.54}, "lines": [{"line": "Ta 4f7/2", "atom": "Ta1", "which_is": "Ta in C10H30N5Ta, bonded to 5 N, and to O of the surface", "atoms_like_it_with_itself": 1, "bond_lengths_ang": {"N": [1.99, 2.01, 2.06, 2.43, 2.58], "surface O": [1.89]}, "height_over_the_clean_face's_outermost_heavy_atom_ang": 1.4, "binding_energy_eV": {"r²SCAN": 30.86, "HSE06": 30.89, "PBEsol": 30.27}, "shifts": [{"from": "free Ta(NMe2)5's Ta bonded to 5 N", "eV": {"r²SCAN": 1.48, "HSE06": 1.55, "PBEsol": 1.37}, "initial-state_part_in_r²SCAN_eV": 2.26, "final-state_part_in_r²SCAN_eV": -0.78}], "in_r²SCAN": {"bader_charge_without_and_with_the_hole_e": [2.65, 2.38], "species'_gain_of_bader_electrons_with_the_hole": 0.34, "correction_for_the_hole's_images_already_included_eV": 3.15}}, {"line": "N 1s", "atom": "N2", "which_is": "N in C10H30N5Ta, bonded to 2 C and Ta, and to Ga of the surface", "atoms_like_it_with_itself": 2, "bond_lengths_ang": {"C": [1.48, 1.49], "Ta": [2.43], "surface Ga": [1.93]}, "height_over_the_clean_face's_outermost_heavy_atom_ang": -0.1, "binding_energy_eV": {"r²SCAN": 404.23, "HSE06": 404.35, "PBEsol": 404.31}, "shifts": [{"from": "free Ta(NMe2)5's N bonded to 2 C and Ta (the mean of 5 such atoms, at 402.88 eV in r²SCAN, which lie from 402.74 to 403.32)", "eV": {"r²SCAN": 1.35, "HSE06": 1.41, "PBEsol": 1.25}, "initial-state_part_in_r²SCAN_eV": 2.28, "final-state_part_in_r²SCAN_eV": -0.93}], "in_r²SCAN": {"bader_charge_without_and_with_the_hole_e": [-1.26, -1.19], "species'_gain_of_bader_electrons_with_the_hole": 0.24, "range_of_the_like_atoms'_initial-state_shifts_from_this_one_eV": [0.0, 0.11], "correction_for_the_hole's_images_already_included_eV": 2.97}}, {"line": "C 1s", "atom": "C3", "which_is": "C in C10H30N5Ta, bonded to 3 H and N", "atoms_like_it_with_itself": 10, "bond_lengths_ang": {"H": [1.09, 1.1, 1.1], "N": [1.46]}, "height_over_the_clean_face's_outermost_heavy_atom_ang": 1.1, "binding_energy_eV": {"r²SCAN": 291.22, "HSE06": 291.29, "PBEsol": 291.1}, "shifts": [{"from": "free Ta(NMe2)5's C bonded to 3 H and N", "eV": {"r²SCAN": 0.55, "HSE06": 0.6, "PBEsol": 0.45}, "initial-state_part_in_r²SCAN_eV": 1.59, "final-state_part_in_r²SCAN_eV": -1.04}], "in_r²SCAN": {"bader_charge_without_and_with_the_hole_e": [0.34, -0.74], "species'_gain_of_bader_electrons_with_the_hole": 0.11, "range_of_the_like_atoms'_initial-state_shifts_from_this_one_eV": [-0.24, 0.14], "correction_for_the_hole's_images_already_included_eV": 3.09}}, {"line": "N 1s", "atom": "N4", "which_is": "N in C10H30N5Ta, bonded to 2 C and Ta", "atoms_like_it_with_itself": 3, "bond_lengths_ang": {"C": [1.45, 1.45], "Ta": [2.01]}, "height_over_the_clean_face's_outermost_heavy_atom_ang": 2.4, "binding_energy_eV": {"r²SCAN": 403.85, "HSE06": 403.93, "PBEsol": 403.93}, "shifts": [{"from": "free Ta(NMe2)5's N bonded to 2 C and Ta (the mean of 5 such atoms, at 402.88 eV in r²SCAN, which lie from 402.74 to 403.32)", "eV": {"r²SCAN": 0.97, "HSE06": 0.99, "PBEsol": 0.87}, "initial-state_part_in_r²SCAN_eV": 1.81, "final-state_part_in_r²SCAN_eV": -0.84}], "in_r²SCAN": {"bader_charge_without_and_with_the_hole_e": [-1.26, -1.19], "species'_gain_of_bader_electrons_with_the_hole": 0.18, "range_of_the_like_atoms'_initial-state_shifts_from_this_one_eV": [-0.18, 0.07], "correction_for_the_hole's_images_already_included_eV": 3.22}}, {"line": "O 1s", "atom": "O5", "which_is": "surface O bonded to Zn, and to Ta of the species", "atoms_like_it_with_itself": 1, "bond_lengths_ang": {"Zn": [1.96], "species Ta": [1.89]}, "height_over_the_clean_face's_outermost_heavy_atom_ang": -0.3, "binding_energy_eV": {"r²SCAN": 535.66, "HSE06": 535.63, "PBEsol": 535.76}, "shifts": [{"from": "the substrate's own line", "eV": {"r²SCAN": -0.38, "HSE06": -0.41, "PBEsol": -0.33}, "initial-state_part_in_r²SCAN_eV": -0.21, "final-state_part_in_r²SCAN_eV": -0.17}], "in_r²SCAN": {"bader_charge_without_and_with_the_hole_e": [-1.21, -0.77], "correction_for_the_hole's_images_already_included_eV": 3.02}}, {"line": "Ga 2p3/2", "atom": "Ga6", "which_is": "surface Ga bonded to 3 O, and to N of the species", "atoms_like_it_with_itself": 1, "bond_lengths_ang": {"O": [1.82, 1.87, 1.92], "species N": [1.93]}, "height_over_the_clean_face's_outermost_heavy_atom_ang": -1.8, "binding_energy_eV": {"r²SCAN": 1122.72, "HSE06": 1122.83, "PBEsol": 1122.48}, "shifts": [{"from": "the substrate's own line", "eV": {"r²SCAN": -0.29, "HSE06": -0.32, "PBEsol": -0.28}, "initial-state_part_in_r²SCAN_eV": -0.3, "final-state_part_in_r²SCAN_eV": 0.01}], "in_r²SCAN": {"bader_charge_without_and_with_the_hole_e": [1.84, 2.21], "correction_for_the_hole's_images_already_included_eV": 2.87}}, {"line": "Ga 2p3/2", "atom": "Ga7", "which_is": "surface Ga bonded to 3 O, and to N of the species", "atoms_like_it_with_itself": 1, "bond_lengths_ang": {"O": [1.79, 1.88, 1.93], "species N": [1.92]}, "height_over_the_clean_face's_outermost_heavy_atom_ang": -1.0, "binding_energy_eV": {"r²SCAN": 1123.36, "HSE06": 1123.5, "PBEsol": 1123.12}, "shifts": [{"from": "the substrate's own line", "eV": {"r²SCAN": 0.35, "HSE06": 0.34, "PBEsol": 0.37}, "initial-state_part_in_r²SCAN_eV": 0.27, "final-state_part_in_r²SCAN_eV": 0.08}], "in_r²SCAN": {"bader_charge_without_and_with_the_hole_e": [1.84, 2.2], "correction_for_the_hole's_images_already_included_eV": 2.92}}, {"line": "Zn 2p3/2", "atom": "Zn8", "which_is": "surface Zn bonded to 4 O", "atoms_like_it_with_itself": 1, "bond_lengths_ang": {"O": [1.92, 1.95, 1.96, 2.05]}, "height_over_the_clean_face's_outermost_heavy_atom_ang": -1.6, "binding_energy_eV": {"r²SCAN": 1027.04, "HSE06": 1027.18, "PBEsol": 1026.9}, "shifts": [{"from": "the substrate's own line", "eV": {"r²SCAN": -0.12, "HSE06": -0.12, "PBEsol": -0.09}, "initial-state_part_in_r²SCAN_eV": -0.09, "final-state_part_in_r²SCAN_eV": -0.03}], "in_r²SCAN": {"bader_charge_without_and_with_the_hole_e": [1.32, 1.9], "correction_for_the_hole's_images_already_included_eV": 2.87}}], "agreement_of_the_functionals": {"shifts_whose_sign_they_agree_on": 7, "shifts_whose_sign_they_disagree_on": 0, "other_shifts_within_0.1_eV_of_zero_in_one_or_more": 1, "their_mean_span": "0.10 eV, or 14% of the shifts' mean size"}, "clean_face's_top_atoms'_binding_energies_in_r²SCAN_eV": ["Ga bonded to 4 O, 2.5 Å deep: 1122.68", "Ga bonded to 4 O, 1.2 Å deep: 1123.17", "Zn bonded to 3 O, 3.0 Å deep: 1027.48", "Zn bonded to 3 O, 1.9 Å deep: 1028.13", "O bonded to Ga and In, 0.0 Å deep: 535.19", "O bonded to 2 Ga and Zn, 3.1 Å deep: 536.43", "O bonded to Zn and 2 Ga, 0.9 Å deep: 537.14", "O bonded to Ga, Zn and In, 2.0 Å deep: 536.06", "O bonded to Ga, Zn and In, 2.1 Å deep: 536.50", "O bonded to 3 Ga, 2.8 Å deep: 535.98", "O bonded to 3 Ga, 1.5 Å deep: 537.15", "O bonded to 2 Ga, 0.4 Å deep: 535.70"], "structure": {"about": "In Å, with z along the outward normal. The atoms with lines are numbered, and the rest of the species and the slab's nearest atoms follow.", "cell_ang": [[10.829, 0.0, 0.0], [0.318, 10.751, 0.0], [0.0, 0.0, 27.0]], "atoms": ["Ta1 0.00 0.00 0.00", "N2 -1.90 -0.05 -1.52", "C3 0.47 2.96 -0.28", "N4 1.75 0.02 0.98", "O5 0.85 0.18 -1.68", "Ga6 -0.90 -0.16 -3.17", "Ga7 0.88 -2.60 -2.40", "Zn8 1.53 1.48 -2.98", "C -1.37 2.55 1.17", "N -0.35 1.93 0.35", "H -2.00 3.22 0.57", "H -2.00 1.81 1.64", "H -0.90 3.16 1.95", "H 1.39 2.55 -0.70", "H 0.77 3.71 0.46", "H -0.08 3.48 -1.07", "C -2.89 -1.15 -1.39", "C -2.61 1.25 -1.61", "H -3.90 -0.76 -1.35", "H -2.70 -1.74 -0.50", "H -2.86 -1.83 -2.25", "H -1.90 2.07 -1.76", "H -3.18 1.46 -0.70", "H -3.32 1.26 -2.45", "C 3.06 -0.16 0.41", "C 1.84 0.68 2.27", "H 2.99 -0.60 -0.59", "H 3.69 -0.82 1.02", "H 3.59 0.81 0.32", "H 2.42 0.08 2.99", "H 0.85 0.86 2.70", "H 2.35 1.66 2.18", "C -2.68 -0.56 1.67", "N -1.25 -0.67 1.50", "C -0.71 -1.41 2.63", "H -3.14 0.03 0.88", "H -2.92 -0.09 2.64", "H -3.17 -1.55 1.68", "H -1.12 -2.43 2.68", "H 0.38 -1.48 2.58", "H -0.97 -0.92 3.58", "C 1.34 -3.06 0.28", "N 0.27 -2.50 -0.59", "C -0.87 -3.43 -0.45", "H 2.25 -2.46 0.22", "H 1.00 -3.09 1.31", "H 1.60 -4.09 -0.02", "H -0.52 -4.47 -0.46", "H -1.40 -3.26 0.49", "H -1.58 -3.32 -1.26", "O 0.11 -1.65 -3.70", "O -0.20 1.36 -3.87", "O 2.76 -2.54 -2.35", "O 1.94 3.33 -3.30", "O -2.07 -0.73 -4.58", "O 1.12 -4.45 -2.85", "O 2.89 0.26 -3.90", "O 5.54 -0.55 -3.08", "Zn 3.86 -1.27 -3.03", "Zn -3.94 -0.73 -4.45", "Ga 3.00 -4.36 -2.60", "O 3.61 -5.46 -1.33", "Ga -0.78 -1.76 -5.52", "O -1.26 -6.40 -3.75", "Zn 4.85 1.10 -3.73", "Ga 0.50 -5.99 -3.65", "O -3.15 3.17 -4.84", "Ga 2.35 0.01 -5.65", "O -3.84 -6.00 -2.24", "In 3.15 3.47 -5.07", "O 2.46 1.78 -6.20", "O 5.85 0.96 -5.45", "In -1.08 2.70 -5.14", "O 4.75 2.95 -3.72"]}, "run_times": ["the ground state of a slab in VASP, in PBEsol and then r²SCAN and then HSE06, with its answer to a field (139 atoms): 2,097 s on 16 vCPUs (AMD EPYC).", "a core hole of a slab in VASP, in PBEsol and then r²SCAN and then HSE06, 8 runs (139 atoms): 1,114 to 2,139 s each on 16 vCPUs (AMD EPYC)."]}